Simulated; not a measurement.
{"formula": "SrBi2SnS6", "space_group": "R3", "property": "surface energy and band edges", "of": {"face": "(1 0 -1 1)", "terminations": ["Sr, with S at 0.62 Å beneath it as cut", "S, with Bi at 0.33 Å, S at 1.08 Å and S at 1.51 Å beneath it as cut"]}, "method": {"name": "r²SCAN+rVV10 on a slab", "program": "dft"}, "notes": ["The cut breaks 6.6 Bi–S (2.77 to 2.85 Å) and 6.6 Sr–S (2.87 to 3.04 Å) bonds per nm², for the two new faces together.", "The slab's two sides differ, so its energy and stress are their means, and any pair of numbers is in the order of the terminations.", "The slab is bare and stoichiometric. A learned potential (PET-OMat) chose its cut.", "The values leave out spin–orbit coupling.", "The remaining notes are on the crystal's structure and ground state.", "Without spin–orbit coupling, the gap in r²SCAN+rVV10 of a compound of Pb, Bi or Po can be far wider than the real one, as it is in PbTe and Bi₂Te₃.", "With spin–orbit coupling a gap in r²SCAN+rVV10 is usually too narrow, so it needn't be nearer the real one than the gap without."], "caution": "Some of these results are doubtful; see the notes after them.", "structure": {"cell": {"a": 7.027, "c": 18.532}, "sites": [["Sr", "3a", 0, 0, 0], ["Bi", "3a", 0, 0, 0.2047], ["Bi", "3a", 0, 0, 0.7132], ["Sn", "3a", 0, 0, 0.5136], ["S", "9b", 0.0382, 0.3371, 0.1102], ["S", "9b", 0.0629, 0.6836, 0.272]], "relaxed_in": "r²SCAN+rVV10", "starting_structure": "a calculated one from the Alexandria database", "slab": {"atoms": 40, "thickness_A": 23.1, "surface_cell": {"a": 7.03, "b": 7.39, "gamma": 118.4}}}, "values": {"mean_surface_energy_J_per_m2": null, "ionisation_energy_eV": null, "electron_affinity_eV": null}, "ground_state": {"method": "r²SCAN+rVV10", "program": "dft", "energy_above_hull_meV_per_atom": 90, "magnetic_order": "none"}, "notes_on_the_results": {"notes": ["As cut, the slab has an electric field inside, from a polar cut or from charge that passes between its sides, and it wasn't relaxed. Another termination of this face needn't have one. Such a field tilts a slab's levels, and makes its energy depend on its thickness. So its figures are unreliable, and none is given as a value."], "on_the_method": {"known_error": "None applies, since it gives no value."}}, "run_times": {"this_property": ["The learned potential PET-OMat, first guess at the structure, which DFT may not use (10 atoms): 10 s on 4 vCPUs (Intel Xeon).", "The learned potential PET-OMat, screening and relaxations of candidate slabs, 5 runs (at most 128 atoms): from 67 s (1 face) to 9.4 min (14 faces) on 16 vCPUs (AMD EPYC), summing to 16 min.", "r²SCAN+rVV10 single point, 28 runs: from 6 s (20 atoms, 30 k-points) to 4.4 min (120 atoms, 20 k-points, cell with vacuum) on 16 vCPUs, summing to 35 min.", "r²SCAN+rVV10 single point, 5 runs (10 atoms): from 14 s (45 k-points) to 20 s (36 k-points) on 4 vCPUs (Intel Xeon), summing to 78 s.", "r²SCAN+rVV10 relaxation in a fixed cell, 6 runs (cell with vacuum): from 15 s (30 atoms, 9 k-points, 6 steps) to 3.2 min (80 atoms, 15 k-points, 9 steps) on 16 vCPUs (AMD EPYC), summing to 7.7 min.", "r²SCAN+rVV10 single point with band energies (40 atoms, 64 k-points, bands at 8 k-points, cell with vacuum): 64 s on 16 vCPUs (Intel Xeon).", "r²SCAN+rVV10 single point with band energies, 2 runs (10 atoms, bands at 1 k-point): 14 s (3×3×3 k-mesh) and 19 s (4×4×4 k-mesh) on 4 vCPUs (Intel Xeon).", "HSE06 single point with band energies (10 atoms, 4×4×4 k-mesh, bands at 2 k-points): 37 s on 16 vCPUs (AMD EPYC).", "HSE06 single point, 2 runs (cell with vacuum): 41 s (30 atoms, 9 k-points) and 4.4 min (60 atoms, 6 k-points) on 16 vCPUs (AMD EPYC).", "Together these used 18 vCPU-hours.", "These runs were for 8 cuts of its faces together."]}}